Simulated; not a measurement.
{"formula": "Y2O3", "space_group": "P-3m1", "property": "shifts of the vibrations at Γ with pressure", "method": {"name": "harmonic modes at Γ, from force constants by perturbation theory in r²SCAN, in cells with 2% less and more volume, with the shape and atoms relaxed", "program": "The DFT code, with our own scripts for the modes and their slopes", "known_error": "In our tests on 14 insulators without moments, half of 62 measured slopes, all under 10 cm⁻¹ per GPa, were met within 0.4, and nine in ten within 1.1."}, "notes": ["A Grüneisen parameter is −d ln ν/d ln V, and a slope is that times the frequency over the bulk modulus, both at zero pressure and 0 K.", "In our tests, two codes' Grüneisen parameters differed by up to 0.15 for lines above 170 cm⁻¹, and mostly by up to 0.4 for those from 90 to 150, and none under 90 was compared. For a line near 90 cm⁻¹ that pressure softens fast, they were −5.9 and −4.4.", "Polar modes are taken at their transverse frequencies.", "The remaining notes are on the crystal's structure and ground state.", "The gap in r²SCAN is typically 20 to 30% too narrow, by our tests."], "caution": "The crystal's structure or ground state is in some doubt; see the notes after the results.", "structure": {"cell": {"a": 3.656, "c": 5.847}, "sites": [["Y", "2d", "1/3", "2/3", 0.2492], ["O", "1a", 0, 0, 0], ["O", "2d", "1/3", "2/3", 0.6467]], "relaxed_in": "r²SCAN", "starting_structure": "a calculated one from the Open Quantum Materials Database"}, "values": {"highest_mode_slope_cm-1_per_GPa": 4.2, "highest_mode_gruneisen_parameter": 1.24, "least_gruneisen_parameter_of_modes_from_50_cm-1": 0.8, "modes": [{"frequency_cm-1": 141, "symmetry": "Eg", "allowed_in": "Raman", "gruneisen_parameter": 1.5, "slope_cm-1_per_GPa": 1.5, "kinetic_energy_and_motion": "Y 95%"}, {"frequency_cm-1": 223, "symmetry": "Eu", "allowed_in": "infrared", "gruneisen_parameter": 4.19, "slope_cm-1_per_GPa": 6.4, "kinetic_energy_and_motion": "O 89%; stretches Y–O"}, {"frequency_cm-1": 244, "symmetry": "A2u", "allowed_in": "infrared", "gruneisen_parameter": 3.03, "slope_cm-1_per_GPa": 5.0, "kinetic_energy_and_motion": "O 80%, Y 20%; stretches Y–O"}, {"frequency_cm-1": 248, "symmetry": "A1g", "allowed_in": "Raman", "gruneisen_parameter": 1.78, "slope_cm-1_per_GPa": 3.0, "kinetic_energy_and_motion": "Y 94%"}, {"frequency_cm-1": 459, "symmetry": "Eu", "allowed_in": "infrared", "gruneisen_parameter": 1.34, "slope_cm-1_per_GPa": 4.2, "kinetic_energy_and_motion": "O 90%"}, {"frequency_cm-1": 482, "symmetry": "A1g", "allowed_in": "Raman", "gruneisen_parameter": 0.8, "slope_cm-1_per_GPa": 2.6, "kinetic_energy_and_motion": "O 94%"}, {"frequency_cm-1": 486, "symmetry": "A2u", "allowed_in": "infrared", "gruneisen_parameter": 1.07, "slope_cm-1_per_GPa": 3.5, "kinetic_energy_and_motion": "O 99%"}, {"frequency_cm-1": 503, "symmetry": "Eg", "allowed_in": "Raman", "gruneisen_parameter": 1.24, "slope_cm-1_per_GPa": 4.2, "kinetic_energy_and_motion": "O 95%"}], "bulk_modulus_GPa": 147, "percent_change_of_axes_for_1_percent_of_volume": {"a": 0.23, "c": 0.55}}, "measured": ["Measured on Y2O3 (Ia-3): bulk modulus 149.5 GPa (single crystal, Brillouin scattering).", "Measured on Y2O3 (C-type cubic bixbyite, Ia-3): bulk modulus 147 GPa (powder, high-pressure XRD).", "Measured on Y2O3 (Ia-3): bulk modulus 143 GPa."], "ground_state": {"method": "r²SCAN", "program": "dft", "energy_above_hull_meV_per_atom": 55, "magnetic_order": "none"}, "notes_on_the_results": {"notes": ["A separate calculation of its harmonic spectrum, by frozen waves, found no imaginary mode at its own wavevectors.", "The remaining notes are on the crystal's structure and ground state.", "The crystal lies 55 meV per atom above another structure of this formula, a measured one (COD 1513300) in space group Ia-3."]}, "run_times": {"this_property": ["r²SCAN relaxation in a fixed cell, 2 runs (5 atoms, 700 k-points): 6 s (1 step) and 6 s (4 steps) on 16 vCPUs (AMD EPYC).", "r²SCAN relaxation in a fixed cell (5 atoms, 700 k-points, 3 steps): 3 s on one H100 GPU.", "r²SCAN relaxation in a fixed cell, 2 runs (5 atoms, 700 k-points, 2 steps): 9 s each on 4 vCPUs (AMD EPYC).", "r²SCAN DFPT Γ-point phonons with their ground state, 3 runs (5 atoms, 196 k-points): 15 to 18 s each on 4 vCPUs (AMD EPYC), summing to 49 s.", "Together these used 7.7 vCPU-minutes and 3 s of an H100."]}}